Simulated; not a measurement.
{"formula": "V4Cr2Si3C3", "space_group": "C2/c", "property": "orbital make-up of the electronic states", "method": {"name": "r²SCAN, with Löwdin's projections of the states", "program": "our DFT code", "known_error": "In our tests on 61 crystals, our DFT code and VASP agreed within 0.05 eV on a centre and 1 point on a share nine times in ten, but another choice of orbitals often changes a share by 10 to 60% of itself, and typically moves a centre by 0.1 eV, or by 0.3 for an early metal's d and 0.7 for a metal's p."}, "notes": ["Our DFT code projects the states on free atoms' orbitals, made orthogonal by Löwdin's method, and our own script averages over energy, so counts and shares are approximate.", "A shell's centre is the mean energy of the middle 80% of its filled states, over all its element's atoms, and its marks are the means around their 10% and 90% points. Its count includes its share of the bonds, so a formally empty shell has one too.", "Energies are from the Fermi level, and states are counted down to −17 eV. A shell may have gaps between its marks, so its centre is a mean and needn't be a level. Weight in a distant band can pull a mark far out, and the centre too.", "Densities of states are of both spins, and are converged to about 5%, except beside narrow peaks and in dips. Those at the Fermi level are averaged over about 0.1 eV, so beside a steep edge they take in its tail.", "The rest of the states lies in shells that aren't named, such as most elements' outer s, or in no orbital, as between the atoms. Most metals' empty p shells aren't projected on, so their neighbours' counts and shares take in part of that weight.", "The remaining notes are on the crystal's structure and ground state.", "r²SCAN puts the magnetic metals Cr, Fe and Co too low in energy beside many of their compounds, so one that has been made can seem unstable, most of all where that element is among its competing phases.", "r²SCAN can give a metal moments that are too large, or that the real one lacks, and can choose the wrong order."], "values": {"filled_shells": {"V 3d": {"electrons_per_atom": 4.0, "centre_eV": -2.92, "lower_mark_eV": -7.0, "upper_mark_eV": -0.5}, "Cr 3d": {"electrons_per_atom": 5.2, "centre_eV": -2.89, "lower_mark_eV": -6.9, "upper_mark_eV": -0.5}, "Si 3p": {"electrons_per_atom": 2.8, "centre_eV": -4.23, "lower_mark_eV": null, "upper_mark_eV": -1.8}, "C 2p": {"electrons_per_atom": 3.2, "centre_eV": -4.83, "lower_mark_eV": -6.4, "upper_mark_eV": -3.3}}, "states_at_the_fermi_level_per_eV_per_atom": 0.54, "mean_states_per_eV_per_atom_in_ranges_from_the_fermi_level": {"−1.5 to 0 eV": 0.49, "−0.3 to 0 eV": 0.52, "0 to 0.3 eV": 0.48, "0 to 1.5 eV": 0.85}, "shares_at_the_fermi_level_percent": {"V 3d": 54, "Cr 3d": 33, "Si 3p": 6, "C 2p": 3, "the rest": 4}, "states_at_the_fermi_level_per_eV_per_atom_of_its_element": {"V 3d": 0.88, "Cr 3d": 1.08, "Si 3p": 0.12, "C 2p": 0.067}}, "structure": {"cell": {"a": 8.793, "b": 5.076, "c": 12.154, "beta": 103.96}, "sites": [["V", "8f", 0.1152, 0.0826, 0.0955], ["V", "8f", 0.2177, 0.0839, 0.4043], ["Cr", "8f", 0.054, 0.4162, 0.9106], ["Si", "4e", 0, 0.8952, 0.25], ["Si", "8f", 0.1559, 0.4275, 0.25], ["C", "4c", 0.25, 0.25, 0], ["C", "8f", 0.0841, 0.2475, 0.5]], "relaxed_in": "r²SCAN", "starting_structure": "a calculated one from the Open Quantum Materials Database"}, "ground_state": {"method": "r²SCAN", "program": "our DFT code", "energy_above_hull_meV_per_atom": 80, "magnetic_order": "antiferromagnetic"}, "notes_on_the_results": {"notes": ["Part of Si 3p lies far down, among the s bands, which pull its lower mark down to −8.8 eV, so that isn't given as a value.", "Within 1.5 eV of the Fermi level the density of states, per eV and atom and averaged over about 0.1 eV, is highest (1.53) at +1.10 eV. Within 1.5 eV of the Fermi level it is lowest (0.33) at −1.45 eV."]}, "run_times": {"this_property": ["Our DFT code, r²SCAN single point with density of states (24 atoms, 8×8×8 k-mesh, 15×15×15 k-mesh for the density of states, spin-polarised): 13 min on 16 vCPUs (AMD EPYC)."]}}